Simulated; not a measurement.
{"formula": "AgHgSbSe2", "space_group": "P2_1/m", "property": "band gap under pressure", "method": {"name": "r²SCAN+rVV10, from cells of slightly less and more volume with the shape and atoms relaxed, at 0 K", "program": "dft", "known_error": "In our tests of r²SCAN on nine mostly stiff crystals without moments, the gap's dE/d ln V was on average 1.0 eV from the measured one and its dE/dP 7 meV per GPa, though a soft crystal's error per GPa can be many times that."}, "notes": ["The slopes leave out spin–orbit coupling, which can change them.", "The remaining notes are on the crystal's structure and ground state.", "r²SCAN+rVV10 puts Cu's and Ag's filled d levels too high, so such a compound's gap is typically 0.6 to 1.1 eV too narrow, and can close."], "caution": "Some of these results are doubtful; see the notes after them.", "structure": {"cell": {"a": 5.651, "b": 5.695, "c": 8.904, "beta": 97.4}, "sites": [["Ag", "2e", 0.074, 0.25, 0.1286], ["Hg", "2e", 0.5443, 0.25, 0.0712], ["Sb", "2e", 0.2049, 0.25, 0.6331], ["Se", "2e", 0.8761, 0.25, 0.3958], ["Se", "2e", 0.9081, 0.25, 0.8275]], "relaxed_in": "r²SCAN+rVV10", "starting_structure": "a calculated one from the Alexandria database"}, "values": {"gap_slope_with_pressure_meV_per_GPa": -85.9, "gap_slope_with_log_volume_eV": 1.82, "least_direct_gap_slope_with_log_volume_eV": null, "hydrostatic_bulk_modulus_GPa": 21.2}, "ground_state": {"method": "r²SCAN+rVV10", "program": "dft", "energy_above_hull_meV_per_atom": 128, "band_gap_eV": 0.28, "band_gap_with_spin_orbit_eV": 0.21, "magnetic_order": "none"}, "notes_on_the_results": {"notes": ["With 1% less and more volume (steps of 0.01 in ln V), and the shape and atoms relaxed, the pressure changes by +0.22 and −0.21 GPa, which is a bulk modulus of 21.2 GPa. Each 1% of volume changes a by 0.69%, b by 0.21% and c by 0.06%, and the angles too.", "The r²SCAN+rVV10 gap changes by −18 meV when squeezed and by +19 meV when stretched, so dE/d ln V is 1.82 eV and dE/dP is −85.9 meV per GPa.", "The least direct gap changes by −26 meV when squeezed and by +21 meV when stretched. Those make no single slope. The squeezed side alone gives a dE/d ln V of 2.64 eV and the stretched side 2.14, and neither counts as a result.", "Its elastic constants didn't settle whether the structure is mechanically stable, and these results are for it with its symmetry kept.", "The remaining notes are on the crystal's structure and ground state.", "Started from a learned potential's guess instead, DFT relaxes the crystal into another form, with space group P2_1/m and 24.63 Å³ per atom, which is 86 meV per atom lower, and which the energy above the hull doesn't count."]}, "run_times": {"this_property": ["r²SCAN+rVV10 relaxation in a fixed cell, 9 runs (10 atoms, 140 k-points): from 13 s (3 steps) to 39 s (5 steps) on 16 vCPUs (AMD EPYC), summing to 3.8 min.", "r²SCAN+rVV10 single point with band energies, 3 runs (10 atoms, 90 k-points, bands at 162 k-points): 12 to 15 s each on 16 vCPUs (AMD EPYC), summing to 41 s.", "Together these used 72 vCPU-minutes."]}}